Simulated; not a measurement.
{"formula": "CsPdTe", "space_group": "C2/m", "property": "lattice thermal conductivity", "of": {"temperature_K": 600}, "method": {"name": "the phonons' Boltzmann equation with three-phonon, four-phonon and isotope scattering but none by electrons, and wave-like tunnelling between branches, on forces from r²SCAN+rVV10", "program": "The DFT code, phono3py 4.13 and FourPhonon 1.3, with our own scripts for the force constants", "known_error": "In our tests near 300 K, some in PBEsol, crystals that were too anharmonic for this method or had imaginary modes came out at 0.3 to 4 times the measured value."}, "notes": ["The crystal is taken as perfectly ordered, and any mixing of its elements on one kind of site, as in a solid solution, would usually lower the conductivity, and greatly if their masses differ widely.", "The supercells' electrons are smeared by 0.2 eV, which weakens any anomaly that comes from the Fermi surface.", "Wavevectors q are in the reciprocal axes of the conventional cell.", "The values leave out spin–orbit coupling."], "caution": "Some of these results are doubtful; see the notes after them.", "structure": {"cell": {"a": 14.124, "b": 4.632, "c": 6.77, "beta": 107.48}, "sites": [["Cs", "4i", 0.1046, 1, 0.2935], ["Pd", "4i", 0.2085, 1, 0.8954], ["Te", "4i", 0.3731, 1, 0.2206]], "relaxed_in": "r²SCAN+rVV10", "starting_structure": "a calculated one from the Open Quantum Materials Database"}, "values": {"conductivity_W_per_m_K": null}, "ground_state": {"method": "r²SCAN+rVV10", "program": "dft", "energy_above_hull_meV_per_atom": 16, "magnetic_order": "none"}, "notes_on_the_results": {"notes": ["The conductivity isn't settled, since in displacements as large as thermal motion's at 600 K the cubic forces are 36.5% of the harmonic ones, and we trust force constants of the lattice at rest only up to 30%. The fitted force constants give no imaginary phonon.", "Its phonons' widths are on average 10.9% of their frequencies, where we trust this perturbation theory only up to 8%. Without four-phonon scattering, whose calculated rates are unsure once they are so high, the mean width would be 6.5%. The solution itself came to 0.42 W/(m K), as a mean over directions. That and the figures below may be far off, and count as no values. In our tests, crystals that were too anharmonic mostly came out at 0.4 to 0.9 times their measured conductivities, but CuI at 4 times. The force constants were fitted to the forces in 244 randomly displaced supercells, without the long-range forces of Born charges, which need a gap.", "By direction, the solution came to 0.26 W/(m K) along a, 0.73 along b and 0.25 along c, and its principal values are 0.24, 0.27 and 0.73. The lowest lies 26° from c.", "In r²SCAN+rVV10 the crystal has no gap, or one of under 0.1 eV. Heat that electrons carry, which is most of a good metal's, is left out, and so is their scattering of phonons. In our test, InAs, InSb and black phosphorus, whose calculated gaps are under 0.1 eV, came within 13% of their measured conductivities. Cu, TiC and θ-TaN came within 15% of the lattice's part in published calculations that have that scattering, but W was 4 times as high. Al was about 2 to 3.5 times as high as published even without it. TiN, HfN, TaC and NbC, which were checked for their high values, were 4 to 9 times as high as published lattice parts.", "The heat capacity is 1.17 MJ/(m³ K). In displacements as large as classical thermal motion's, the cubic forces are 36% of the harmonic ones. The strongest bonds set that figure, which says little of a loosely held atom. Over all the modes, most of which carry little heat, the phonons' widths are on average 10.9% of their frequencies, and would be 6.5% without four-phonon scattering. Four-phonon collisions make 30% of the scattering of those that carry the heat.", "Half of the heat is carried by phonons below 26 cm⁻¹, and nine tenths below 143, in a spectrum that reaches 233 and whose widest gap runs from 180 to 202. Half is carried by free paths of over 4.5 nm, in modes that hold 2.0% of the heat capacity. Half is carried by phonons that are faster than 1.5 km/s, and half by those that live longer than 2.7 ps. These medians follow whichever modes still carry the heat, so more scattering can raise them. Those figures are of the mean over directions. In the worst one, half of the heat is carried by modes that hold 0.34% of the heat capacity, and the carriers' velocities have a median component that way of 1.1 km/s, and their lifetimes a median of 5.4 ps. In the best, those are 2.5%, 1.6 km/s and 2.0 ps.", "By frequency, in steps of 20 cm⁻¹ from zero, the shares of the heat are 37, 33, 12, 3, 0, 2, 3 and 6%, with 5% above 160. By branch, counted from the lowest at each wavevector, the first 6 carry 22, 26, 21, 3, 4 and 3%, and the other 12 together 21%.", "These are the 8 modes with the largest shares of the heat on this mesh of 2,210 wavevectors, each with its number of equivalent wavevectors, its frequency, speed and lifetime, and their joint share: branch 3 at q = (0, 1/17, 0), ×2, 15 cm⁻¹, 3.4 km/s, 18 ps, 2.1%; branch 1 at q = (0, 0, 1/13), ×2, 4 cm⁻¹, 0.97 km/s, 220 ps, 1.8%; branch 3 at q = (1/5, 1/17, −1/13), ×4, 16 cm⁻¹, 2.9 km/s, 10 ps, 1.5%; branch 3 at q = (0, 1/17, 1/13), ×4, 16 cm⁻¹, 3.1 km/s, 7.8 ps, 1.3%; branch 2 at q = (1/5, 1/17, −1/13), ×4, 12 cm⁻¹, 1.9 km/s, 19 ps, 1.2%; branch 3 at q = (0, 0, 1/13), ×2, 9 cm⁻¹, 2.2 km/s, 25 ps, 1.1%; branch 3 at q = (1/5, 0, −1/13), ×2, 13 cm⁻¹, 2.3 km/s, 18 ps, 1.1%; branch 3 at q = (1/5, 1/17, 0), ×4, 17 cm⁻¹, 3.0 km/s, 6.4 ps, 1.1%. The modes nearest Γ also stand for the longer waves that the mesh misses, so their shares, and those of the lowest frequencies, depend on the mesh. The four-phonon rates are sampled at random, so the lifetime and share of a mode that is scattered mostly that way can be far off.", "It would be 44% higher without four-phonon scattering, the same with one isotope of each element, and 2% lower by relaxation times, which treat every collision as resisting the flow. Tunnelling between modes gives 22% of it, or 0.09 W/(m K), which is left out of the shares of the heat above. Our own correction for the longest sound waves, which phono3py's mesh samples poorly, gives 6% of the conductivity. In grains of 100 nm, whose walls scatter every phonon, it is 0.38 W/(m K), or 90% as much. That includes 0.09 W/(m K) of tunnelling, which was calculated again with the walls' scattering added to the modes' widths. Of the heat in those grains, tunnelling aside, half is carried below 29 cm⁻¹ and nine tenths below 145, and the lowest three branches carry 66%. With tunnelling, the conductivity within such a grain is 0.23 W/(m K) along a, 0.69 along b and 0.21 along c. Tunnelling isn't calculated again for the mean values without four-phonon scattering and with one isotope of each element, but is held at 0.09 W/(m K).", "By the fitted force constants, the lowest optical mode at Γ is 34 cm⁻¹, with 56% of its kinetic energy on Te and 35% on Cs; and the lowest mode of the waves that double the cell, at q = (1, 0, 1/2), is 14 cm⁻¹, moving the atoms mostly along b, with 36% of its kinetic energy on Te, 33% on Cs and 31% on Pd. Under 40 cm⁻¹ the fit can be off by tens of cm⁻¹, and can hide a weak instability. A mode can be low because its atoms are heavy, so these shares needn't show which atom is held most loosely.", "At 600 K its phonons are strongly damped. Heat then also shifts their frequencies, which is left out, and can change the value by a third or more.", "A separate calculation of its harmonic spectrum, by frozen waves, found no imaginary mode at its own wavevectors.", "The remaining notes are on the crystal's structure and ground state.", "The crystal's relaxation began in space group P-1 with 6 atoms in the primitive cell, and ended within 0.03 Å of the higher symmetry of space group C2/m."]}, "run_times": {"this_property": ["Drawing of randomly displaced supercells: 1 s on 4 vCPUs (Intel Xeon).", "r²SCAN+rVV10 single point, 248 runs: from 11 s (18 atoms, 36 k-points) to 62 s (30 atoms, 24 k-points) on 16 vCPUs (Intel Xeon), summing to 2.0 h.", "phono3py and FourPhonon, phonon Boltzmann transport with three-phonon scattering and randomly sampled four-phonon processes, after a fit of force constants to given forces (6 atoms, 2,210 three-phonon q-points): 8.8 min on 16 vCPUs (AMD EPYC).", "Together these used 34 vCPU-hours."]}}